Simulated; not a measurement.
{"formula": "La2HfSe5", "space_group": "Pnma", "property": "surface energy and band edges", "of": {"face": "(1 0 0)", "termination": "Se, with Se at 0.21 Å and 2 La at 0.42 Å beneath it as cut"}, "method": {"name": "r²SCAN on a slab, with HSE06 for the band edges that are marked so", "program": "dft", "known_error": "In our tests on ten faces, ionisation energies were on average 0.4 eV off in HSE06 and 0.8 in r²SCAN, and up to 1.1 and 1.7 too low (MgO), and seven faces' affinities 0.3 and 0.4 eV off on average, and up to 0.9 and 1.2; the surface energy is untested."}, "notes": ["The cut breaks 18.1 La–Se (3.08 to 3.21 Å) bonds per nm², for the two new faces together.", "The slab is bare and stoichiometric. A learned potential (PET-OMat) chose its cut and starting positions, from which r²SCAN relaxed it, with its middle held. A reconstruction may have been missed.", "The values leave out spin–orbit coupling.", "The remaining notes are on the crystal's structure and ground state.", "The gap in r²SCAN is typically 20 to 30% too narrow, by our tests."], "structure": {"cell": {"a": 12.05, "b": 8.554, "c": 7.77}, "sites": [["La", "8d", 0.1723, -0.0001, 0.0561], ["Hf", "4c", 0.0086, 0.25, 0.5728], ["Se", "4c", 0.0057, 0.25, 0.9414], ["Se", "4c", 0.1898, 0.25, 0.3593], ["Se", "4c", 0.2929, 0.25, 0.8399], ["Se", "8d", 0.0741, 0.5351, 0.6756]], "relaxed_in": "r²SCAN", "starting_structure": "a calculated one from the Materials Project", "slab": {"atoms": 64, "thickness_A": 24.1, "surface_cell": {"a": 7.77, "b": 8.55, "gamma": 90.0}}}, "values": {"surface_energy_J_per_m2": 0.77, "ionisation_energy_eV": 4.47, "electron_affinity_eV": 3.37, "ionisation_energy_hse06_eV": 4.72, "electron_affinity_hse06_eV": 3.3, "gap_at_face_eV": 1.1, "tensile_surface_stress_averaged_over_directions_N_per_m": 0.0, "outer_atoms_move_out_from_slab_middle_A": {"Se": 0.1}}, "ground_state": {"method": "r²SCAN", "program": "dft", "energy_above_hull_meV_per_atom": 0, "magnetic_order": "none"}, "notes_on_the_results": {"notes": ["Another cut of this face gives 0.75 J/m²."]}, "run_times": {"this_property": ["The learned potential PET-OMat, first guess at the structure, which DFT may not use (32 atoms): 11 s on 4 vCPUs (AMD EPYC).", "The learned potential PET-OMat, screening and relaxations of candidate slabs, 3 runs (at most 128 atoms): from 76 s (1 face) to 8.5 min (13 faces) on 16 vCPUs, summing to 11 min.", "r²SCAN relaxation in a fixed cell, 7 runs (cell with vacuum): from 22 s (32 atoms, 6 k-points, 4 steps) to 2.4 min (96 atoms, 4 k-points, 7 steps) on 16 vCPUs, summing to 8.0 min.", "r²SCAN single point, 7 runs (cell with vacuum): from 11 s (32 atoms, 9 k-points) to 59 s (96 atoms, 4 k-points) on 16 vCPUs (AMD EPYC), summing to 4.1 min.", "r²SCAN single point, 6 runs (32 atoms): from 25 s (4 k-points, cell with vacuum) to 50 s (9 k-points, cell with vacuum) on 4 vCPUs (AMD EPYC), summing to 3.5 min.", "r²SCAN single point with band energies, 3 runs (cell with vacuum): from 83 s (64 atoms, 9 k-points, bands at 16 k-points) to 3.4 min (96 atoms, 4 k-points, bands at 12 k-points) on 16 vCPUs, summing to 7.1 min.", "r²SCAN single point with band energies, 2 runs (32 atoms, bands at 1 k-point): 26 s (12 k-points) and 35 s (24 k-points) on 4 vCPUs (AMD EPYC).", "HSE06 single point (32 atoms, 12 k-points): 34 s on 32 vCPUs (AMD EPYC).", "HSE06 single point, 3 runs (cell with vacuum): from 68 s (32 atoms, 4 k-points) to 2.7 min (64 atoms, 2 k-points) on 16 vCPUs (AMD EPYC), summing to 5.0 min.", "Together these used 10 vCPU-hours.", "These runs were for 4 cuts of its faces together."]}}